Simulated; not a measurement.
{"formula": "TiNbO4", "space_group": "I4_1md", "property": "electric field gradients and quadrupole couplings", "method": {"name": "r²SCAN+U (U = 1.4 eV on Ti)", "program": "dft", "known_error": "In our tests on 74 crystals, none a known magnet or with a U, 83 quadrupole couplings lay typically 10% from the measured ones, but small ones can be far off, and in four salts with nearly degenerate d orbitals Fe's Mössbauer splittings were mostly 1.6 to 3 times too large."}, "notes": ["The gradients are for atoms at rest. Vzz is the tensor's principal value of largest size. A coupling is the size of eQVzz/h, for the isotope's tabulated quadrupole moment Q (Stone, IAEA, INDC(NDS)-0833, 2021). A site's number counts its element's sites in the structure's order.", "The gradients are those of the magnetic state, whose order, uneven filling of the orbitals or slight distortion can give a site a gradient or an asymmetry that the structure's symmetry forbids. Where it makes a site's atoms differ, the largest is given. An NQR line leaves out the hyperfine field of that order, which would split it.", "The remaining notes are on the crystal's structure and ground state.", "r²SCAN+U can choose the wrong magnetic order, or give one to a crystal that really has none.", "A U can give moments to a compound with one d electron that really has none, as it does the metal SrVO₃, and VO₂, whose ions really pair."], "caution": "Some of these results are doubtful; see the notes after them.", "values": {"sites": {"Ti": {"Vzz_1e21_V_per_m2": 3.34, "asymmetry": 0.21, "isotope": "49Ti", "quadrupole_coupling_size_MHz": 19.9, "highest_NQR_line_MHz": 4.25}, "Nb": {"Vzz_1e21_V_per_m2": -2.92, "asymmetry": 0.94, "Vzz_axis": "along c", "isotope": "93Nb", "quadrupole_coupling_size_MHz": 22.6, "highest_NQR_line_MHz": 3.48}, "O1": {"Vzz_1e21_V_per_m2": 1.83, "asymmetry": 0.9, "isotope": "17O", "quadrupole_coupling_size_MHz": 1.13, "highest_NQR_line_MHz": 0.304}, "O2": {"Vzz_1e21_V_per_m2": 2.17, "asymmetry": 0.71, "isotope": "17O", "quadrupole_coupling_size_MHz": 1.34, "highest_NQR_line_MHz": 0.373}}}, "structure": {"cell": {"a": 6.679, "c": 6.141}, "sites": [["Ti", "4a", 0, 0, 0], ["Nb", "4a", 0, 0, 0.4875], ["O", "8b", 0, 0.1983, 0.7401], ["O", "8b", 0, 0.203, 0.2629]], "relaxed_in": "r²SCAN+U (U = 1.4 eV on Ti)", "starting_structure": "a guess, made by putting other elements into another crystal's structure, and relaxing or resizing it with learned potentials"}, "ground_state": {"method": "r²SCAN+U", "program": "dft", "energy_above_hull_meV_per_atom": 0, "magnetic_order": "antiferromagnetic"}, "notes_on_the_results": {"notes": ["By Löwdin's projections, Nb's d orbitals hold 2.99 electrons, and dxy + dx²−y² − (dxz + dyz)/2 − dz² is +0.01, with z along the axis of Vzz. These counts move charge from anions to cations, so they compare only between sites with like neighbours, and to about 0.03 electron. A positive imbalance makes Vzz more positive, but uneven p orbitals, which aren't counted, often outweigh it.", "Where the asymmetry is near 1, Vzz's sign and axis say little.", "The remaining notes are on the crystal's structure and ground state.", "The electrons with a U may settle in several states, and this is the lowest that a search found in this cell."]}, "run_times": {"this_property": ["r²SCAN+U single point with electric field gradients (24 atoms, 384 k-points, spin-polarised): 1.7 min on 16 vCPUs (AMD EPYC).", "r²SCAN+U single point (24 atoms, 384 k-points, spin-polarised): 2.1 min on 16 vCPUs (AMD EPYC).", "Together these used 60 vCPU-minutes."]}}